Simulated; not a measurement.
{"formula": "Zr3TiRh2", "space_group": "P4/mmm", "property": "relaxed structure and formation energy", "method": {"name": "r²SCAN", "program": "dft", "known_error": "On alloys and other crystals with few anions or none in our tests, it missed measured formation enthalpies by 0.05 eV per atom and volumes by 1.5% on average. Its competing phases and elements may have used any of our builds. Put on one zero, their energies agreed within 0.13 meV per atom in nine of ten, but about one magnetic run in fifty ended in another state."}, "notes": ["A learned potential took the relaxation's first steps, and DFT finished it. No distortion of lower symmetry was looked for, except any that an order of spins or orbitals brings, so the crystal may be unstable against one.", "The hull is built from a list of measured and predicted phases of these elements, in the same method. Most of those were relaxed by a learned potential and then loosely by DFT, which in a few left the potential's cell as it was.", "In our tests the cohesive energies of 22 transition metals missed by 0.4 eV per atom on average, and a compound carries its elements' errors in proportion.", "The states at the Fermi level are averaged over about 0.1 eV.", "A label such as Zr1 counts that element's sites, in the structure's order.", "The formation energy is relative to ω-Zr (lower in r²SCAN than its usual form), ω-Ti (lower in r²SCAN than its usual form) and fcc Rh.", "Our list of phases has no other structure of this formula, so none was compared."], "caution": "Some of these results are doubtful; see the notes after them.", "structure": {"cell": {"a": 3.339, "c": 9.964}, "sites": [["Zr", "1a", 0, 0, 0], ["Zr", "2g", 0, 0, 0.3208], ["Ti", "1d", 0.5, 0.5, 0.5], ["Rh", "2h", 0.5, 0.5, 0.1555]], "relaxed_in": "r²SCAN", "before_relaxation": {"source": "a calculated one from the Alexandria database", "space_group": "P4/mmm", "cell": {"a": 3.325, "c": 10.109}, "sites": [["Zr", "1a", 0, 0, 0], ["Zr", "2g", 0, 0, 0.3216], ["Ti", "1d", 0.5, 0.5, 0.5], ["Rh", "2h", 0.5, 0.5, 0.1544]]}}, "values": {"formation_energy_eV_per_atom": -0.565, "energy_above_hull_meV_per_atom": 65, "cohesive_energy_eV_per_atom": 6.0, "band_gap_eV": 0.0, "states_at_fermi_level_per_eV_per_atom": 0.72, "unenhanced_sommerfeld_coefficient_mJ_per_K2_per_mol_of_atoms": 1.7, "density_g_per_cm3": 7.88, "volume_Å3_per_atom": 18.52, "magnetic_order": "antiferromagnetic", "kind_of_order_is_decided_in_this_method": true, "net_moment_μB_per_formula_unit": 0.0, "dimensions_of_bonding": 3, "is_polar": false, "nearest_neighbours_Å": {"Zr–Rh": 2.82, "Zr–Ti": 2.96}, "neighbours": {"Zr1": "8 Rh at 2.82 Å and 6 Zr (2 at 3.20 and 4 at 3.34 Å)", "Zr2": "4 Rh at 2.88 Å, 4 Ti at 2.96 Å and 6 Zr (1 at 3.20, 4 at 3.34 and 1 at 3.57 Å)", "Ti": "8 Zr at 2.96 Å, 4 Ti at 3.34 Å and 2 Rh at 3.43 Å", "Rh": "8 Zr (4 at 2.82 and 4 at 2.88 Å), 5 Rh (1 at 3.10 and 4 at 3.34 Å) and 1 Ti at 3.43 Å"}, "lowest_mixture_of_other_formulas": [{"formula": "ZrTiRh", "space_group": "Imma", "share_of_atoms": 0.5, "formation_energy_eV_per_atom": -0.668, "structure_is_from": "Alexandria"}, {"formula": "Zr2Rh", "space_group": "I4/mmm", "share_of_atoms": 0.5, "formation_energy_eV_per_atom": -0.591, "structure_is_by_analogy": true}], "energy_above_that_mixture_meV_per_atom": 65}, "notes_on_the_results": {"notes": ["The Zr₂Rh in the mixture lies 7 meV per atom below a measured form, which is in space group I4/mcm (COD 1524522).", "Only some starts reach its moments, and DFT often gives such a metal moments that the real one lacks, so this one's may not be real."]}, "run_times": {"relaxation_and_ground_state": ["The learned potential PET-MAD, first guess at the structure, which DFT may not use (6 atoms): 14 s on 4 vCPUs (AMD EPYC).", "r²SCAN single point, 18 runs: from 8 s (6 atoms, 288 k-points, light settings) to 50 s (12 atoms, 144 k-points, spin-polarised, light settings) on 4 vCPUs (Intel Xeon), summing to 7.1 min.", "r²SCAN single point, 3 runs (spin-polarised): from 18 s (24 atoms, 81 k-points, light settings) to 46 s (24 atoms, 256 k-points) on 16 vCPUs (Intel Xeon), summing to 97 s.", "r²SCAN relaxation, 2 runs (6 atoms, 324 k-points, 5 steps): 19 to 21 s each on 4 vCPUs (Intel Xeon).", "r²SCAN relaxation, 2 runs (spin-polarised): 24 s (12 atoms, 192 k-points, 6 steps) and 79 s (24 atoms, 121 k-points, 7 steps) on 16 vCPUs (Intel Xeon).", "r²SCAN single point with band energies (12 atoms, 512 k-points, bands at 121 k-points, spin-polarised): 57 s on 16 vCPUs (Intel Xeon).", "Together these used 1.7 vCPU-hours."]}}